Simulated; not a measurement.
{"series": "Exchange of Br in MoOBr3 with a co-reactant, in the gas", "what_changes": "the co-reactant", "about": "These values are gathered from the members' own records, and the series may have further members that aren't given here. A pair of members is compared in the methods that have both. The methods disagree on it if two put it in opposite orders, each by more than any stated margin, and it's otherwise too close to tell if one is within that margin. Signs are counted likewise. A percentage is null where the mean size is within the margin. Agreement between methods doesn't show that they're right.", "quantities": [{"quantity": "the reaction's enthalpy at 298 K, in kJ/mol", "methods_and_checks": ["Single points, in Gaussian bases, on PBE0-D3(BJ) structures, with shared vibrational and spin–orbit terms. CCSD(T) is in a triple-zeta basis, with MP2's correction to quadruple zeta. A member may never have been made. The check that follows covers only the members that are marked as within it. On 30 measured exchange enthalpies (nearly all the mean, per ligand, of replacing all of a centre's halides, methyls or hydrides with HF or water), ωB97M-V is off by a mean of 5 kJ/mol (11%), and passes the marks that were set beforehand."], "members": [{"member": "H2, which leaves H on the centre and gives H–Br", "ωB97M-V": 81.1, "PBE0-D3(BJ)": 91.3, "r²SCAN-D4": 103.2, "ωB97M(2)": 96.2, "CCSD(T)": 85.6}, {"member": "SiH4, which leaves H on the centre and gives SiH3–Br", "ωB97M-V": 10.2, "PBE0-D3(BJ)": 20.1, "r²SCAN-D4": 28.3, "ωB97M(2)": 24.9, "CCSD(T)": 14.8}, {"member": "NH3, which leaves NH2 on the centre and gives H–Br", "ωB97M-V": 38.8, "PBE0-D3(BJ)": 46.4, "r²SCAN-D4": 48.4, "ωB97M(2)": 50.2, "CCSD(T)": 43.1}], "agreement": {"margin": 4.0, "all methods": {"on_each_member's_sign": {"agree": 3, "disagree": 0}, "on_each_pair's_order": {"agree": 3, "disagree": 0}}, "PBE0-D3(BJ) against ωB97M-V": {"on_each_member's_sign": {"agree": 3, "disagree": 0}, "on_each_pair's_order": {"agree": 3, "disagree": 0}, "mean_difference": 9.23, "mean_absolute_difference_as_percent_of_the_mean_size": 21.3, "mean_absolute_difference_in_changes_between_members_as_percent_of_their_mean_size": 3.7}, "r²SCAN-D4 against ωB97M-V": {"on_each_member's_sign": {"agree": 3, "disagree": 0}, "on_each_pair's_order": {"agree": 3, "disagree": 0}, "mean_difference": 16.6, "mean_absolute_difference_as_percent_of_the_mean_size": 38.3, "mean_absolute_difference_in_changes_between_members_as_percent_of_their_mean_size": 17.6}, "ωB97M(2) against ωB97M-V": {"on_each_member's_sign": {"agree": 3, "disagree": 0}, "on_each_pair's_order": {"agree": 3, "disagree": 0}, "mean_difference": 13.7, "mean_absolute_difference_as_percent_of_the_mean_size": 31.7, "mean_absolute_difference_in_changes_between_members_as_percent_of_their_mean_size": 5.2}, "CCSD(T) against ωB97M-V": {"on_each_member's_sign": {"agree": 3, "disagree": 0}, "on_each_pair's_order": {"agree": 3, "disagree": 0}, "mean_difference": 4.47, "mean_absolute_difference_as_percent_of_the_mean_size": 10.3, "mean_absolute_difference_in_changes_between_members_as_percent_of_their_mean_size": 0.4}}}, {"quantity": "the saddle point's enthalpy over the separate reactants at 298 K, in kJ/mol", "methods_and_checks": ["Single points, in Gaussian bases, on PBE0-D3(BJ) structures, with shared vibrational and spin–orbit terms. CCSD(T) is in a triple-zeta basis, with MP2's correction to quadruple zeta. A member may never have been made. The check that follows covers only the members that are marked as within it. A check on 9 measured activation energies (of β-hydride elimination from alkyls of B, Al and Ga, and of the decay of SiH4, Si2H6 and GeH4) missed its marks, as only 5 gave a saddle in PBE0. With ωB97M-V added for such saddles, 9 of the same cases give one, and ωB97M-V is off by a mean of 10 kJ/mol (6.3%), and most on Si2H6, whose saddle lies under its products. Its changes between like molecules are 83% off, and too few are clear for a verdict. Any complex of the two reactants isn't calculated here. Where a Lewis acid meets a base such as NH3 or H2O, the barrier from their complex can be higher by 100 kJ/mol or more."], "members": [{"member": "H2, which leaves H on the centre and gives H–Br", "ωB97M-V": 99.3, "PBE0-D3(BJ)": 99.9, "r²SCAN-D4": 111.9, "ωB97M(2)": 110.1, "CCSD(T)": 104.0}, {"member": "SiH4, which leaves H on the centre and gives SiH3–Br", "ωB97M-V": 52.4, "PBE0-D3(BJ)": 42.9, "r²SCAN-D4": 54.5, "ωB97M(2)": 57.5, "CCSD(T)": 53.7}, {"member": "NH3, which leaves NH2 on the centre and gives H–Br", "ωB97M-V": 47.1, "PBE0-D3(BJ)": 46.7, "r²SCAN-D4": 48.1, "ωB97M(2)": 54.3, "CCSD(T)": 47.9}], "agreement": {"margin": 4.0, "all methods": {"on_each_member's_sign": {"agree": 3, "disagree": 0}, "on_each_pair's_order": {"agree": 2, "disagree": 0, "too_close_to_tell": 1}}, "PBE0-D3(BJ) against ωB97M-V": {"on_each_member's_sign": {"agree": 3, "disagree": 0}, "on_each_pair's_order": {"agree": 2, "disagree": 0, "too_close_to_tell": 1}, "mean_difference": -3.1, "mean_absolute_difference_as_percent_of_the_mean_size": 5.3, "mean_absolute_difference_in_changes_between_members_as_percent_of_their_mean_size": 19.3}, "r²SCAN-D4 against ωB97M-V": {"on_each_member's_sign": {"agree": 3, "disagree": 0}, "on_each_pair's_order": {"agree": 3, "disagree": 0}, "mean_difference": 5.23, "mean_absolute_difference_as_percent_of_the_mean_size": 7.9, "mean_absolute_difference_in_changes_between_members_as_percent_of_their_mean_size": 22.2}, "ωB97M(2) against ωB97M-V": {"on_each_member's_sign": {"agree": 3, "disagree": 0}, "on_each_pair's_order": {"agree": 2, "disagree": 0, "too_close_to_tell": 1}, "mean_difference": 7.7, "mean_absolute_difference_as_percent_of_the_mean_size": 11.6, "mean_absolute_difference_in_changes_between_members_as_percent_of_their_mean_size": 10.9}, "CCSD(T) against ωB97M-V": {"on_each_member's_sign": {"agree": 3, "disagree": 0}, "on_each_pair's_order": {"agree": 3, "disagree": 0}, "mean_difference": 2.27, "mean_absolute_difference_as_percent_of_the_mean_size": 3.4, "mean_absolute_difference_in_changes_between_members_as_percent_of_their_mean_size": 7.5}}}]}